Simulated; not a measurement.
{"formula": "Li3MnRhO6", "space_group": "C2", "property": "magnetocrystalline anisotropy and orbital moments", "method": {"name": "r²SCAN with spin–orbit coupling, in the projected form, by second variation, and then self-consistently, without the spins' canting", "program": "dft", "known_error": "Our tests hardly cover such a crystal, and so don't give its error. r²SCAN has no unique form for spins that can tilt. On 60 random magnets with small cells, in the DFT code but with older PAW data and coarser k-meshes, the spin–orbit part in its multicollinear form, which we trust less, differed from the projected form's by a median of 21%, and had the other sign for 6."}, "notes": ["With 4d and 5d ions we have set three insulators against measurements, whose sizes are uncertain by a factor of two or three. For SrRu₂O₆ and NaOsO₃ r²SCAN gave the measured easy axis, but a smaller size, by up to about five times, or fifteen with canting left out. For (NH₄)₂ReF₆, with rubidium standing in for its ammonium, it gave about twice the size that a powder's susceptibility suggests, and the other sign.", "The anisotropy is for 0 K, and includes the dipolar energy. We haven't tested the orbital moments against measurements.", "An element's sites are numbered as they come in the structure.", "The remaining notes are on the crystal's structure and ground state.", "r²SCAN+U can choose the wrong magnetic order, or give one to a crystal that really has none."], "caution": "The crystal's structure or ground state is in some doubt; see the notes after the results.", "structure": {"cell": {"a": 4.911, "b": 8.862, "c": 5.001, "beta": 106.57}, "sites": [["Li", "2a", 0, 0, 0], ["Li", "2a", 0, 0.3249, 0], ["Li", "2b", 0, 0.1476, 0.5], ["Mn", "2b", 0, 0.4897, 0.5], ["Rh", "2b", 0, 0.8118, 0.5], ["O", "4c", 0.2189, 0.6461, 0.7187], ["O", "4c", 0.2376, 0.3378, 0.7187], ["O", "4c", 0.2529, 0.4717, 0.2775]], "relaxed_in": "r²SCAN+U (U = 1.7 eV on Mn)", "starting_structure": "a calculated one from the Open Quantum Materials Database"}, "values": {"anisotropy_constant_MJ_per_m3": 2.9, "anisotropy_energy_meV_per_magnetic_atom": 0.95, "easy_axis": "b", "hard_axis": "[−0.73 0 1]", "direction_is_clear_of_the_known_error": null, "spin_magnetisation_T": 0.11, "orbital_moments_μB": {"spins along b": {"Mn": -0.02, "Rh": 0.127, "O1": 0.018, "O2": 0.006, "O3": 0.008}, "spins along [1 0 0.82]": {"Mn": -0.019, "Rh": 0.077, "O1": 0.01, "O2": 0.008, "O3": 0.005}}}, "ground_state": {"method": "r²SCAN+U", "program": "dft", "energy_above_hull_meV_per_atom": 76, "magnetic_order": "ferrimagnetic"}, "notes_on_the_results": {"notes": ["In the calculated order, spins are opposed in all of the Mn–Rh pairs at 2.85 Å and in all at 2.92 Å. The real crystal's pattern can be another.", "These values may be far off, even in sign, since it is an insulator whose Rh has 3 of one spin's d orbitals, and 1 of the other's, over 80% full. If its 4d or 5d ion has four d electrons, as its orbitals' occupations suggest, spin–orbit coupling may really cancel the moment.", "Spin–orbit coupling is added to the collinear state by second variation, and then self-consistently. In r²SCAN the spin moments within atomic spheres are Mn 2.48, Rh −0.86, O1 −0.15, O2 −0.17 μB. This calculation leaves out the U, so its moments and gap differ from the ground state's. The magnetic atoms are taken to be those of Mn and Rh. Without spin–orbit coupling, and on a rough k-mesh, the gap is about 0.2 eV. With the coupling, the narrowest in the self-consistent runs is 0.15 eV.", "The easiest direction comes out as b. Spins along [1 0 0.82] cost 0.95 meV per magnetic atom more, and along [−0.73 0 1], the hardest, 3.88. The barrier between the first two is K = 2.90 MJ/m³, to within about 0.04 from the k-points and their smearing.", "In meV per magnetic atom, the energy along [1 0 0.82] less that along b is made of +0.93 from spin–orbit coupling in second variation, +0.03 from making it self-consistent and −0.01 from the dipolar fields between the atoms (without a sample's shape). Half the change in each element's spin–orbit energy is Li +0.00, Mn +0.00, Rh +0.88, O +0.03. That splits what two elements cause together equally between them, and would add up to the first part if second order were exact.", "Orbital moments are means over a site's atoms, projected on orthogonalised (Löwdin) atomic orbitals, in second variation, and positive where parallel to the atom's spin.", "The anisotropy field 2|K|/M would be 65.3 T and the hardness 17.10, but no field, magnetic hardness or energy product is given as a value where μ₀M is under 0.2 T.", "The dipolar part is summed over the spin density of the run without spin–orbit coupling. It leaves out each atom's field on itself, taking an atom to be all the points that lie nearest to it.", "In its projected form, r²SCAN sees the spin density only along the direction that is being tested, so a tilt of the spins away from that direction has no exchange field. Symmetry lets the spins cant when they lie along some of these directions. The projected form leaves out the energy of that canting, which can exceed the whole anisotropy, and reverse its sign. Second variation in the multicollinear form, which includes canting but can also give an ion a false anisotropy, above all one of spin ½, would make the whole energy along [1 0 0.82] less that along b +0.27 meV per magnetic atom, in place of +0.95.", "The finest k-mesh has 1,440 points, with a smearing of 0.05 eV. The directions are compared by their free energies at that smearing. The PAW data and the cutoff, of 594 eV, are the defaults of the DFT code.", "The remaining notes are on the crystal's structure and ground state.", "The crystal has moments on Rh, which has no U, and in our tests on such compounds so narrow a gap in r²SCAN+U was typically a seventh of HSE06's.", "The ground state leaves out spin–orbit coupling, which is strong on Rh, and can change or remove the moments, and with them the order and any gap."]}, "run_times": {"this_property": ["r²SCAN single point (11 atoms, 180 k-points, spin-polarised): 9 s on 16 vCPUs (Intel Xeon).", "NumPy and SciPy, dipolar sum over the spin density: 2 s on 16 vCPUs (Intel Xeon).", "r²SCAN single point with force-theorem magnetic anisotropy, continued from the converged state (11 atoms, 180 k-points, 1,440-point k-mesh for the non-self-consistent bands, spin-polarised): 62 s on 16 vCPUs (Intel Xeon).", "r²SCAN+SOC single point, 4 runs (11 atoms, 1,440 k-points, non-collinear): 2.2 to 3.0 min each on 16 vCPUs (Intel Xeon), summing to 10 min.", "r²SCAN single point with force-theorem magnetic anisotropy (11 atoms, 180 k-points, 1,440-point k-mesh for the non-self-consistent bands, spin-polarised): 60 s on 16 vCPUs (Intel Xeon).", "Together these used 3.3 vCPU-hours."]}}